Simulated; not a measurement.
{"formula": "MnPtGa", "space_group": "P6_3/mmc", "property": "phonon-limited electrical resistivity", "method": {"name": "Harmonic phonons and their coupling to each spin's electrons by linear response in PBEsol, without spin–orbit coupling, and then the Boltzmann equation with the spins held in the ground state's order, whose result our own script scales to the converged plasma energies", "program": "dft", "known_error": "It leaves out magnons and disorder of the spins, and in our tests it gave 0.24 to 0.79 times the measured resistivities of seven magnets that are ordered at 300 K, and Fe's current a polarisation of 21%, against 77% measured in a film (arXiv:2412.20531)."}, "notes": ["The mesh of phonons stands for a supercell 13 Å wide.", "The resistivity that is given without an axis is the inverse of the conductivity's mean over directions, any mean free path is a mean too, and each plasma energy a root mean square.", "Magnons and disorder of the spins are left out. They add to the resistivity and mix the two spins' currents, the more so the nearer the ordering temperature is, which isn't calculated here. Spin–orbit coupling, which mixes the spins, is left out too, and may matter with Pt.", "A magnet's phonons are interpolated plainly, with no correction from the mesh for the Fermi surface, which can put λ a fifth or more off.", "These numbers are for spins that are held in order, which can itself make directions differ. If the real crystal orders only below 300 K, or not at all, then at 300 K its current isn't polarised, and any disordered moments may scatter more than the phonons do.", "It's in PBEsol since the DFT code's linear response in r²SCAN doesn't take magnets.", "The remaining notes are on the crystal's structure and ground state.", "r²SCAN can give a metal moments that are too large, or that the real one lacks, and can choose the wrong order.", "r²SCAN's large moments on Mn made several metals' volumes over 5% too large in our tests."], "caution": "Some of these results are doubtful; see the notes after them.", "values": {"resistivity_300K_microohm_cm": 13, "resistivity_by_axis_300K_microohm_cm": {"a": 13, "c": 16}, "current_weighted_mean_free_path_300K_nm": 10, "currents_spin_polarisation_towards_the_majority_percent": 47, "largest_size_of_that_polarisation_along_any_direction_percent": 69, "carriers_by_spin": {"majority": {"plasma_energy_eV": 4.3, "states_at_fermi_level_per_eV_per_atom": 0.21, "electron_phonon_coupling_lambda": 0.28, "transport_electron_phonon_coupling": 0.29}, "minority": {"plasma_energy_eV": 3.9, "states_at_fermi_level_per_eV_per_atom": 0.33, "electron_phonon_coupling_lambda": 0.62, "transport_electron_phonon_coupling": 0.67}}}, "structure": {"cell": {"a": 4.326, "c": 5.577}, "sites": [["Mn", "2a", 0, 0, 0], ["Pt", "2c", "1/3", "2/3", 0.25], ["Ga", "2d", "1/3", "2/3", 0.75]], "relaxed_in": "r²SCAN", "starting_structure": "a measured one from the Crystallography Open Database"}, "measured": ["The measured Curie temperature is about 236 K, in a slightly Mn-rich sample, by magnetometry, on a powder (Cooley et al., Physical Review Materials, 2020)."], "ground_state": {"method": "r²SCAN", "program": "dft", "energy_above_hull_meV_per_atom": 0, "magnetic_order": "ferromagnetic"}, "notes_on_the_results": {"notes": ["The values aren't for the structure given, but for the one to which it relaxes again in PBEsol, where its volume is 5.8% smaller and its cell's proportions change by 4%. The moments within its atoms' spheres are 19% below the ground state's, and its net moment is 3.38 μB per formula unit, against the ground state's 4.07.", "The current is shared between the spins by Ziman's formula, as if only phonons scattered, and no collision flipped a spin. Its polarisation is then +47% in the mean over directions, and runs from −8% to +69% with the direction.", "Any mean free path isn't scaled to the converged plasma energies, and its convergence wasn't checked. With an eighth of the points on the mesh for the Fermi surface, the resistivity differs by up to 8%. For any spin that carries much of the current, the full mesh's density of states is within 3% of the converged one. The phonons' own mesh wasn't refined. The phonons were calculated directly at none of the wavevectors that would double the primitive cell, so an instability there could be missed."]}, "run_times": {"this_property": ["PBEsol single point, 2 runs (6 atoms, spin-polarised): 6 s (108 k-points) and 15 s (1,440 k-points) on 4 vCPUs (AMD EPYC).", "PBEsol relaxation (6 atoms, 567 k-points, spin-polarised, 7 steps): 17 s on 4 vCPUs (AMD EPYC).", "PBEsol DFPT electron–phonon coupling with its ground state and Boltzmann resistivity (6 atoms, 9×9×9 k-mesh, 3×3×3 q-mesh, 20×20×20 fine k- and q-mesh, spin-polarised): 24 min on 60 vCPUs (Intel Xeon).", "Together these used 24 vCPU-hours."]}}